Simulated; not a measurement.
{"material": "amorphous SiO₂/largely crystalline HfO₂ with an oxide layer of 50% Rb and 50% Sr, at 10.9×10¹⁴ cations/cm²", "family": "thinner and thicker dipole layers between amorphous silica and largely crystalline hafnia", "design": {"dopant": "Rb", "codopant": "Sr", "share": 50, "cations": 12}, "added_cations_1e14_per_cm2": {"Rb": 5.44, "Sr": 5.44}, "method": "Learned potentials made this structure. NEP89 quenched the two films, and PET-MAD relaxed them, and then, with every mass set to 25 u, melted the middle of the stack at 5000 K, held it at 3200 K for 4.5 ps, cooled it to 1400 K in 9 ps and then to 100 K, and relaxed it. r²SCAN at 500 eV (PAW, Γ point, dipole correction) then relaxed it for up to 12 steps, towards 0.12 eV/Å. Atoms tagged 0 stayed where the potentials put them, and those tagged 2 moved as one body. The undoped stacks' and crystalline oxides' values were calculated beforehand in the DFT code, with the same PAW files. A threshold shift is the vacuum step of a blank, which is the same stack with a layer of HfO₂, less this stack's. The blank's layer has as many cations as this one. What HSE06 adds to the blank is taken from a blank with eight. No cell was tested for whether bonds still join the silica to the hafnia.", "check_against_measurements": "At this dose the method failed its check. With La, Al and Y, mean shifts from the blank were 0.37 V off, where predicting no shift gives 0.29, though the three came out in the measured order. From the stack with no layer, which wasn't the check's zero, they were 0.20 V off. The measured values were interpolated or scaled from other doses, and the other elements and quantities are unchecked at this one. No measured shift was compared for Rb. Measured with Sr alone, in other stacks: the most negative of five caps of unknown dose (Kirsch et al., Applied Physics Letters, 2008), whose shifts were 0.25 to 0.6 V in size (Sivasubramani et al., VLSI Symposium 2007).", "limits": "There is no silicon channel, gate metal or fixed charge, and the layer was put at the interface by hand. The potentials have no explicit long-range electrostatics. PET-MAD's energies favour large dipoles more than r²SCAN's do, so it probably exaggerates differences between layers. The slab's free faces can set its gap. The melt's height is fixed by an assumed volume for each oxide, which the added thickness mostly repeats.", "note": "This is one small glass. Its step scatters from glass to glass by 0.6 to 1.2 V, depending on the layer, so only the mean of many is a prediction. A state's shares are as the DFT code divides it among the atoms, and another division would give other shares.", "zero_of_the_shifts": "The blank only adds HfO₂ to HfO₂, which should shift nothing, yet its vacuum step lies 0.41 ± 0.05 V from that of the stack with no layer, for an unknown cause. So the zero of these shifts is unsure by about that much, and those from the blank were mostly more negative than the measured ones.", "threshold_shift_of_all_cells_V": {"mean": -2.36, "standard_error": 0.113, "cells": 120, "mean_from_the_stack_with_no_layer": -1.944}, "r2SCAN": {"vacuum_step_hafnia_less_silica_eV": -1.061, "slab_gap_eV": 3.093, "highest_filled_state_shares": {"O": 0.92, "Si": 0.01, "Hf": 0.0, "Sr": 0.05, "Rb": 0.03}, "lowest_empty_state_shares": {"O": 0.44, "Si": 0.01, "Hf": 0.14, "Sr": 0.12, "Rb": 0.28}, "threshold_shift_V": -0.408, "largest_force_left_eV_per_angstrom": 0.088, "dopants": {"Rb": {"effective_coordination_number": 5.07, "oxygen_bond_angstrom": 2.904, "share_of_its_oxygens_on_Si": 0.74, "share_of_its_oxygens_on_Hf": 0.37}, "Sr": {"effective_coordination_number": 4.45, "oxygen_bond_angstrom": 2.464, "share_of_its_oxygens_on_Si": 0.52, "share_of_its_oxygens_on_Hf": 0.52}}, "Si_O_Si_bridges": 43, "oxygens_on_one_Si": 12, "O_O_bonds": 0}, "structure_from_the_learned_potentials": {"cell_angstrom": [10.5, 10.5, 31.0], "elements": "O O Si O O O O O O O Si O O O Si Si O O Si Si O O Si Si O O Si O Si Si O Si Si Si Si Si O Si Si O Si O Si O O O O O Si O O O O O O Si O O O O O O O Si O O Si O O O O O O Hf Hf Hf O O O Hf O O O O O Hf O O O Hf Hf Hf O O O Hf O O O O O Hf O O O O O O O Hf O O O O Hf O Hf O O Hf Hf O O O Hf O O O O O Hf O Hf Hf Hf Hf O Hf O O O Hf O Hf Sr Sr O O Sr Rb O Rb O O Sr Sr Rb Sr O Rb Rb O O Rb O", "tags": "101000101101001011110110100000111000111111111010111100001000001000010111221122212111221111121222212112122121221211111212211122222221111211122221111111111111111111111", "positions_angstrom": [[8.446, 8.75, 10.194], [10.096, 2.97, 6.222], [2.52, 0.343, 11.251], [10.276, 7.886, 8.345], [8.275, 9.634, 7.702], [0.673, 5.413, 7.464], [0.247, 4.366, 10.932], [6.567, 9.819, 5.557], [1.188, 6.475, 9.936], [1.217, 0.783, 12.299], [7.968, 6.648, 6.571], [5.701, 7.086, 15.086], [10.433, 0.871, 7.766], [6.603, 4.826, 8.563], [5.792, 7.791, 16.607], [10.237, 1.318, 6.212], [4.717, 5.213, 13.376], [7.519, 1.78, 16.346], [8.821, 1.935, 17.298], [1.665, 5.086, 10.6], [8.426, 7.992, 5.715], [2.969, 2.054, 11.111], [5.459, 5.478, 14.805], [3.906, 7.888, 8.121], [4.435, 7.354, 11.9], [9.047, 0.356, 5.587], [1.273, 0.52, 8.597], [5.052, 3.951, 6.741], [8.095, 9.594, 6.089], [8.754, 8.41, 8.654], [5.263, 4.881, 10.887], [4.32, 8.882, 11.115], [2.961, 2.702, 9.632], [2.573, 0.771, 6.058], [4.541, 2.48, 7.192], [5.128, 10.182, 6.222], [4.124, 0.035, 10.586], [10.195, 1.501, 12.402], [7.364, 8.067, 11.301], [8.025, 7.971, 12.728], [6.731, 5.126, 10.168], [6.056, 9.099, 11.27], [4.302, 5.769, 11.936], [2.629, 4.282, 9.59], [2.674, 5.382, 11.842], [2.347, 10.496, 7.493], [10.283, 1.906, 16.647], [4.578, 6.407, 7.972], [9.498, 3.524, 10.26], [9.622, 2.014, 10.832], [7.088, 6.617, 10.622], [7.954, 4.09, 10.655], [7.896, 7.128, 8.14], [5.435, 1.147, 6.904], [3.135, 2.264, 6.396], [9.962, 4.317, 7.184], [8.745, 3.413, 18.128], [4.354, 2.448, 8.799], [2.32, 7.533, 7.882], [6.473, 6.124, 6.214], [8.878, 5.3, 6.461], [1.109, 0.936, 5.377], [4.03, 8.264, 9.64], [0.96, 6.769, 8.357], [9.624, 3.639, 8.631], [4.681, 8.892, 7.107], [5.628, 5.337, 7.364], [1.714, 2.066, 8.865], [3.78, 10.468, 5.298], [2.945, 9.38, 12.097], [10.137, 2.819, 13.298], [1.472, 10.263, 9.995], [5.775, 5.663, 23.691], [7.03, 2.161, 25.273], [8.776, 3.806, 20.151], [5.968, 1.958, 21.63], [8.498, 5.665, 23.878], [5.775, 2.161, 23.691], [5.738, 0.412, 25.648], [3.331, 7.599, 20.023], [5.736, 7.418, 25.647], [1.904, 0.399, 21.932], [2.221, 2.035, 19.959], [3.137, 4.133, 18.299], [0.483, 3.913, 25.639], [9.614, 7.413, 24.166], [4.372, 7.45, 17.386], [4.544, 7.526, 21.986], [7.464, 2.245, 20.378], [3.294, 0.381, 20.503], [8.65, 0.394, 20.411], [7.032, 9.16, 25.273], [7.202, 5.001, 20.395], [3.25, 2.164, 23.887], [5.778, 9.158, 23.689], [9.612, 3.913, 24.165], [0.484, 0.412, 25.64], [9.931, 7.389, 22.036], [8.5, 9.162, 23.879], [4.752, 1.958, 19.943], [8.63, 0.685, 18.349], [4.362, 7.416, 24.177], [9.917, 9.302, 20.046], [8.179, 7.411, 25.696], [2.924, 3.913, 25.699], [7.034, 7.408, 21.507], [5.736, 3.915, 25.648], [1.922, 4.098, 21.384], [8.177, 3.913, 25.691], [1.774, 9.162, 25.273], [9.829, 3.904, 22.025], [0.482, 7.413, 25.64], [1.89, 7.29, 21.431], [6.157, 1.132, 13.231], [5.796, 5.839, 21.569], [7.168, 0.329, 21.971], [0.825, 2.16, 21.581], [0.526, 5.657, 23.683], [4.354, 5.702, 20.127], [1.776, 5.661, 25.272], [7.031, 5.663, 25.272], [10.097, 5.363, 19.816], [4.611, 0.408, 22.058], [10.07, 2.12, 20.076], [9.613, 0.414, 24.167], [3.247, 9.166, 23.887], [2.923, 0.414, 25.702], [3.248, 5.665, 23.886], [0.522, 2.161, 23.685], [8.179, 0.412, 25.694], [4.364, 0.414, 24.178], [9.922, 0.444, 22.062], [3.013, 5.827, 17.185], [0.698, 9.104, 21.526], [6.048, 9.134, 21.502], [4.364, 3.916, 24.176], [2.141, 6.801, 18.722], [3.523, 3.72, 20.19], [4.882, 3.818, 21.93], [0.524, 9.158, 23.685], [8.496, 2.162, 23.879], [1.776, 2.163, 25.271], [2.922, 7.413, 25.7], [0.563, 5.739, 21.55], [8.392, 7.368, 19.521], [0.722, 3.699, 17.907], [2.112, 9.352, 19.928], [9.129, 0.408, 12.907], [7.795, 2.674, 14.098], [8.971, 6.27, 15.208], [1.374, 5.419, 16.282], [0.22, 8.533, 11.986], [5.888, 9.375, 16.222], [4.336, 4.988, 15.867], [6.246, 0.28, 18.051], [6.196, 1.169, 10.976], [0.63, 9.913, 17.671], [7.357, 9.836, 14.12], [6.836, 4.695, 14.904], [2.069, 3.692, 14.092], [3.918, 10.428, 14.456], [7.225, 9.526, 19.859], [7.085, 7.247, 17.414], [6.208, 4.299, 17.725], [4.624, 9.316, 19.945]]}, "structure_after_r2SCAN": {"cell_angstrom": [10.5, 10.5, 31.0], "elements": "O O Si O O O O O O O Si O O O Si Si O O Si Si O O Si Si O O Si O Si Si O Si Si Si Si Si O Si Si O Si O Si O O O O O Si O O O O O O Si O O O O O O O Si O O Si O O O O O O Hf Hf Hf O O O Hf O O O O O Hf O O O Hf Hf Hf O O O Hf O O O O O Hf O O O O O O O Hf O O O O Hf O Hf O O Hf Hf O O O Hf O O O O O Hf O Hf Hf Hf Hf O Hf O O O Hf O Hf Sr Sr O O Sr Rb O Rb O O Sr Sr Rb Sr O Rb Rb O O Rb O", "tags": "101000101101001011110110100000111000111111111010111100001000001000010111221122212111221111121222212112122121221211111212211122222221111211122221111111111111111111111", "positions_angstrom": [[8.44, 8.746, 10.19], [10.096, 2.97, 6.222], [2.547, 0.322, 11.253], [10.276, 7.886, 8.345], [8.275, 9.634, 7.702], [0.673, 5.413, 7.464], [0.252, 4.359, 10.944], [6.567, 9.819, 5.557], [1.196, 6.46, 9.934], [1.238, 0.755, 12.289], [7.968, 6.648, 6.571], [5.922, 6.929, 15.095], [10.433, 0.871, 7.766], [6.603, 4.826, 8.563], [5.925, 7.711, 16.578], [10.237, 1.318, 6.212], [4.732, 5.191, 13.401], [7.544, 1.736, 16.592], [8.862, 1.858, 17.526], [1.673, 5.073, 10.609], [8.426, 7.992, 5.715], [2.992, 2.033, 11.11], [5.53, 5.345, 14.822], [3.906, 7.888, 8.121], [4.436, 7.319, 11.889], [9.047, 0.356, 5.587], [1.273, 0.52, 8.597], [5.052, 3.951, 6.741], [8.095, 9.594, 6.089], [8.754, 8.41, 8.654], [5.276, 4.847, 10.906], [4.341, 8.864, 11.133], [2.966, 2.692, 9.638], [2.573, 0.771, 6.058], [4.541, 2.48, 7.192], [5.128, 10.182, 6.222], [4.161, 0.02, 10.611], [10.215, 1.463, 12.41], [7.387, 8.03, 11.29], [8.092, 7.876, 12.692], [6.733, 5.103, 10.169], [6.08, 9.064, 11.341], [4.317, 5.736, 11.957], [2.632, 4.27, 9.596], [2.682, 5.357, 11.855], [2.347, 10.496, 7.493], [10.321, 1.809, 16.856], [4.578, 6.407, 7.972], [9.506, 3.512, 10.266], [9.646, 2.005, 10.847], [7.079, 6.602, 10.596], [7.964, 4.078, 10.643], [7.896, 7.128, 8.14], [5.435, 1.147, 6.904], [3.135, 2.264, 6.396], [9.962, 4.317, 7.184], [8.807, 3.332, 18.354], [4.354, 2.448, 8.799], [2.32, 7.533, 7.882], [6.473, 6.124, 6.214], [8.878, 5.3, 6.461], [1.109, 0.936, 5.377], [4.068, 8.27, 9.638], [0.96, 6.769, 8.357], [9.624, 3.639, 8.631], [4.681, 8.892, 7.107], [5.628, 5.337, 7.364], [1.714, 2.064, 8.875], [3.78, 10.468, 5.298], [2.976, 9.369, 12.115], [10.177, 2.757, 13.342], [1.506, 10.252, 9.984], [5.869, 5.58, 23.913], [7.124, 2.078, 25.495], [8.854, 3.75, 20.36], [6.029, 1.873, 21.851], [8.592, 5.582, 24.1], [5.87, 2.079, 23.913], [5.832, 0.329, 25.87], [3.385, 7.519, 20.235], [5.83, 7.335, 25.869], [1.981, 0.33, 22.153], [2.298, 1.97, 20.183], [3.236, 4.061, 18.485], [0.577, 3.831, 25.861], [9.708, 7.33, 24.388], [4.552, 7.298, 17.361], [4.623, 7.434, 22.214], [7.569, 2.207, 20.691], [3.348, 0.301, 20.718], [8.7, 0.323, 20.633], [7.126, 9.077, 25.495], [7.281, 4.961, 20.568], [3.344, 2.081, 24.109], [5.872, 9.075, 23.911], [9.707, 3.83, 24.387], [0.578, 0.33, 25.862], [10.012, 7.311, 22.262], [8.594, 9.079, 24.101], [4.827, 1.883, 20.163], [8.666, 0.611, 18.576], [4.456, 7.333, 24.399], [9.954, 9.215, 20.271], [8.274, 7.328, 25.918], [3.019, 3.83, 25.921], [7.1, 7.333, 21.703], [5.831, 3.833, 25.87], [2.003, 4.04, 21.577], [8.271, 3.83, 25.913], [1.869, 9.079, 25.494], [9.904, 3.827, 22.239], [0.577, 7.33, 25.862], [1.945, 7.179, 21.597], [6.147, 1.083, 13.309], [5.87, 5.759, 21.778], [7.228, 0.235, 22.186], [0.895, 2.09, 21.787], [0.62, 5.574, 23.905], [4.432, 5.632, 20.329], [1.87, 5.578, 25.493], [7.126, 5.58, 25.494], [10.192, 5.298, 20.02], [4.676, 0.315, 22.27], [10.145, 2.046, 20.29], [9.707, 0.331, 24.389], [3.342, 9.083, 24.109], [3.018, 0.331, 25.924], [3.343, 5.582, 24.107], [0.617, 2.078, 23.907], [8.273, 0.329, 25.916], [4.458, 0.331, 24.4], [9.995, 0.367, 22.275], [3.147, 5.727, 17.302], [0.747, 9.025, 21.733], [6.106, 9.049, 21.708], [4.458, 3.833, 24.398], [2.317, 6.823, 18.789], [3.608, 3.646, 20.383], [4.96, 3.744, 22.146], [0.619, 9.076, 23.907], [8.59, 2.08, 24.1], [1.871, 2.08, 25.493], [3.016, 7.33, 25.922], [0.622, 5.647, 21.774], [8.434, 7.291, 19.683], [0.784, 3.643, 18.076], [2.149, 9.279, 20.158], [9.149, 0.36, 12.911], [7.901, 2.468, 14.288], [8.932, 6.226, 15.06], [1.498, 5.317, 16.419], [0.26, 8.51, 11.973], [5.908, 9.291, 16.154], [4.422, 4.884, 15.913], [6.333, 0.031, 18.124], [6.193, 1.19, 11.06], [0.591, 9.686, 17.839], [7.281, 9.676, 14.043], [6.879, 4.507, 14.87], [2.078, 3.71, 14.139], [3.891, 10.67, 14.493], [7.272, 9.447, 20.065], [7.259, 7.333, 17.426], [6.314, 4.247, 17.803], [4.669, 9.209, 20.141]]}, "run_times": ["melt and quench of 2 cells with the learned potential PET-MAD, 64 runs (165 atoms): 2,137 to 5,387 s each on 4 vCPUs (AMD EPYC, Intel Xeon).", "r²SCAN relaxation, 121 runs (165 atoms): 129 to 1,321 s each on 16 vCPUs (AMD EPYC, Intel Xeon).", "HSE06 single point, 4 runs (165 atoms): 450 to 978 s each on 16 vCPUs (AMD EPYC, Intel Xeon)."]}